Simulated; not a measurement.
{"material": "BeCu on 6H-SiC(000-1)", "family": "contacts to silicon carbide", "design": {"semiconductor": "6H-SiC", "face": "(000-1)", "contact": "BeCu"}, "name": "BeCu on 6H-SiC(000-1)", "semiconductor": "6H-SiC", "semiconductor_face": "(000-1)", "contact": "BeCu", "contact_structure": "relaxed from COD 9008807", "contact_space_group": "Pm-3m", "spin": "none, so any magnetic order is left out", "terminating_element": null, "segregated_element": null, "method": "Periodic cells of alternating semiconductor and contact, each with two interfaces and its own orientation of the contact, which takes the strain. The learned potential PET-MAD chose each cell's endings and arrangement. Our DFT code then relaxed all but the semiconductor's middle in r²SCAN (PAW, 480 eV). A barrier joins r²SCAN's Fermi level to the bulk's HSE06 band edges through the electrostatic potential in that middle, with spin–orbit coupling in the valence edge. It is the named face's, and the interface energy is the mean of that face's and the opposite one's. The interface energy is against the bulk semiconductor and the strained contact, whose strain energy is the learned potential's, at the chemical potentials given, which are in the middle of any range that is left free, and against the pure element for any added atoms. That with no reservoir has each cell at the potentials that favour it least, of those that the two crystals allow. A relaxation has settled once its forces are under 0.12 eV/Å and the next step promises under 0.03 eV, or once they are under 0.35 eV/Å and two steps have gained under 0.03 eV.", "check_against_measurements": {"summary": "This method failed its comparison with measurements on such contacts. Against 8 published barriers of cleanly laid or reacted contacts on bare 6H-SiC, it was 0.39 eV off (root mean square), and 0.18 eV too high on average. Seven more, on oxygen-covered 3C-SiC, were 0.71 eV too low. Over all 15, the difference between two contacts was 0.51 eV off, which is worse than the 0.41 eV of predicting none, and had the right sign in only 12 of 23 pairs that differ by 0.2 eV or more. Most compounds, and interface energies, are unchecked. The calculated gaps are 0.11 to 0.14 eV under the measured ones in Hara's thesis (Kyoto University). So these values are this method's, and aren't known to be a real contact's.", "properties": {}}, "notes": ["on this polar face the barrier is rough, as the potential's slope in the semiconductor's middle is followed in a straight line to the face", "every interface is clean and at 0 K; the search lets the outer 3 to 4 Å of each crystal mix, which for a reactive metal can take up most or all of the contact, as that may be only 11 Å thick", "the search is short and can miss the lowest arrangement, and the barriers have no image lowering or band bending", "the k-mesh is shifted to leave out the zone's centre, so states at a band's very edge aren't sampled; a negative barrier means that the Fermi level lies in the band, and its size is rough", "VASP supplied the band edges' small steps from the k-mesh to the true extrema, and the spin–orbit shift", "the search could add or remove outer atoms, so the element that meets the contact needn't be the one that usually ends this face"], "electron_barrier_eV": 1.76, "hole_barrier_eV": 1.14, "hse06_band_gap_eV": 2.91, "interface_energy_J_per_m2": 1.92, "interface_energy_with_no_reservoir_J_per_m2": 1.98, "values_are": "means over the cells", "cells_without_a_result": 0, "barrier_standard_error_eV": 0.14, "barrier_standard_error_is": "from the 0.27 eV by which such a contact's cells usually scatter", "chemical_potentials_against_the_elements_eV": {"Si": -0.36, "C": -0.36, "Be": -0.11, "Cu": -0.11}, "cells": [{"contact_face": "(100)", "contact_strains_percent": [-0.3, -4.1], "area_angstrom2": 41.0, "formula": "C45Be25Cu24Si46", "electron_barrier_eV": 1.74, "hole_barrier_eV": 1.17, "interface_energy_J_per_m2": 1.86, "rough_electron_barrier_at_the_opposite_face_eV": 0.71, "k_mesh": [6, 4, 1], "largest_force_eV_per_angstrom": 0.104, "relaxation_settled": true, "thickest_mixed_layer_angstrom": 0.2, "contact_atoms": 49, "contact_atoms_over_3.6_angstrom_from_the_semiconductors": 29, "structure_from_the_learned_potential": {"lattice_angstrom": [[4.615, 2.664, 0.0], [-6.153, 5.329, 0.0], [-3.877, 0.865, 34.63]], "species": ["Be", "Be", "Be", "Be", "Be", "Be", "Cu", "Cu", "Cu", "Cu", "Cu", "Cu", "Be", "Be", "Si", "Si", "Si", "Si", "Si", "C", "C", "C", "C", "C", "Si", "Si", "Si", "Si", "Si", "C", "C", "C", "C", "C", "Si", "Si", "Si", "Si", "Si", "C", "C", "C", "C", "C", "Si", "Si", "Si", "Si", "Si", "C", "C", "C", "C", "C", "Si", "Si", "Si", "Si", "Si", "C", "C", "C", "C", "C", "Si", "Si", "Si", "Si", "Si", "C", "C", "C", "C", "C", "Si", "Si", "Si", "Si", "Si", "C", "C", "C", "C", "C", "Si", "Si", "Si", "Si", "Si", "C", "C", "C", "C", "C", "Si", "Si", "Si", "Si", "Si", "C", "C", "C", "C", "C", "Be", "Be", "Be", "Be", "Be", "Si", "Cu", "Cu", "Cu", "Cu", "Cu", "Cu", "Be", "Be", "Be", "Be", "Be", "Be", "Cu", "Cu", "Cu", "Cu", "Cu", "Cu", "Be", "Be", "Be", "Be", "Be", "Be", "Cu", "Cu", "Cu", "Cu", "Cu", "Cu"], "cartesian_positions_angstrom": [[1.351, 1.676, -14.246], [3.667, 2.997, -14.245], [-2.21, 2.572, -14.214], [-3.493, 4.794, -14.214], [0.041, 3.865, -14.14], [-1.248, 6.097, -14.139], [-3.096, 6.654, -12.832], [-0.403, 1.988, -12.831], [-1.796, 4.294, -12.768], [1.899, 3.513, -12.785], [-5.238, 5.219, -12.784], [0.626, 5.692, -12.748], [-0.011, 3.74, -11.676], [-1.383, 6.116, -11.676], [3.034, 1.798, -10.47], [-0.004, 1.731, -10.468], [-4.565, 4.476, -10.397], [1.591, 4.47, -10.397], [-1.597, 4.407, -10.285], [-1.541, 6.23, -9.775], [3.087, 3.548, -9.775], [0.009, 3.546, -9.774], [1.538, 0.903, -9.775], [-3.101, 3.541, -9.711], [1.54, 0.895, -7.877], [3.082, 3.552, -7.877], [-1.538, 6.225, -7.874], [0.005, 3.55, -7.873], [-3.084, 3.55, -7.829], [1.541, 2.669, -7.259], [-6.15, 5.33, -7.259], [-1.533, 2.663, -7.254], [-3.076, 5.337, -7.254], [-0.008, 5.325, -7.249], [-3.076, 5.335, -5.348], [-1.533, 2.663, -5.348], [-0.003, 5.328, -5.345], [0.002, 0.0, -5.352], [1.54, 2.666, -5.352], [1.537, 0.889, -4.727], [-3.075, 3.554, -4.729], [-1.538, 6.218, -4.724], [3.078, 3.552, -4.727], [0.002, 3.553, -4.724], [1.538, 0.888, -2.831], [-3.077, 3.553, -2.831], [-1.538, 6.217, -2.831], [3.077, 3.553, -2.831], [0.0, 3.553, -2.831], [0.0, 1.776, -2.204], [-4.615, 4.441, -2.204], [-3.077, 7.105, -2.204], [1.538, 4.441, -2.204], [-1.538, 4.441, -2.204], [0.0, 1.776, -0.317], [-4.615, 4.441, -0.317], [-3.077, 7.105, -0.317], [1.538, 4.441, -0.317], [-1.538, 4.441, -0.317], [-3.077, 5.329, 0.307], [-1.538, 2.664, 0.307], [0.0, 5.329, 0.307], [0.0, 0.0, 0.307], [1.538, 2.664, 0.307], [-3.077, 5.329, 2.2], [-1.538, 2.664, 2.2], [0.0, 5.329, 2.2], [0.0, 0.0, 2.2], [1.538, 2.664, 2.2], [0.0, 1.776, 2.831], [-4.615, 4.441, 2.831], [-3.077, 7.105, 2.831], [1.538, 4.441, 2.831], [-1.538, 4.441, 2.831], [-0.001, 1.773, 4.723], [-4.616, 4.44, 4.72], [-3.077, 7.104, 4.722], [1.539, 4.438, 4.722], [-1.536, 4.438, 4.721], [1.539, 0.886, 5.347], [-3.076, 3.552, 5.341], [-1.54, 6.215, 5.345], [3.074, 3.55, 5.353], [0.001, 3.548, 5.352], [-3.077, 3.55, 7.227], [-4.62, 6.212, 7.239], [-1.538, 6.219, 7.238], [0.0, 3.546, 7.246], [3.076, 3.545, 7.25], [0.006, 5.329, 7.841], [0.003, 0.0, 7.862], [-3.081, 5.321, 7.861], [-1.55, 2.663, 7.868], [1.537, 2.65, 7.878], [-0.001, 5.357, 9.733], [-3.04, 5.344, 9.756], [-1.543, 2.654, 9.767], [-6.143, 5.323, 9.776], [1.568, 2.651, 9.79], [-0.002, 3.57, 10.324], [-1.522, 6.218, 10.345], [3.088, 3.547, 10.388], [-4.602, 6.183, 10.462], [-3.093, 3.558, 10.456], [-3.874, 4.757, 11.936], [3.285, 3.119, 12.086], [-2.682, 2.745, 12.075], [-1.515, 6.121, 12.092], [1.166, 1.439, 12.142], [-0.171, 3.791, 12.182], [-2.034, 4.358, 13.546], [-3.258, 6.537, 13.56], [-0.735, 2.056, 13.564], [-5.632, 5.171, 13.565], [1.612, 3.409, 13.568], [0.259, 5.684, 13.562], [-2.531, 2.548, 14.944], [-3.811, 4.766, 14.951], [1.072, 1.628, 14.948], [3.374, 2.974, 14.965], [-0.223, 3.872, 14.996], [-1.503, 6.082, 15.005], [-2.021, 4.307, 16.323], [-3.298, 6.533, 16.321], [1.579, 3.421, 16.306], [0.302, 5.646, 16.324], [-5.603, 5.201, 16.316], [-0.732, 2.09, 16.312], [-2.521, 2.524, 17.708], [-3.812, 4.76, 17.691], [1.064, 1.645, 17.686], [-0.218, 3.869, 17.701], [-1.504, 6.095, 17.705], [3.376, 2.97, 17.707], [-2.032, 4.328, 19.065], [-3.313, 6.521, 19.099], [1.582, 3.394, 19.066], [0.302, 5.647, 19.068], [-5.586, 5.209, 19.067], [-0.721, 2.095, 19.069]]}, "structure_relaxed_in_r2scan": {"lattice_angstrom": [[4.615, 2.664, 0.0], [-6.153, 5.329, 0.0], [-3.905, 0.882, 34.708]], "species": ["Be", "Be", "Be", "Be", "Be", "Be", "Cu", "Cu", "Cu", "Cu", "Cu", "Cu", "Be", "Be", "Si", "Si", "Si", "Si", "Si", "C", "C", "C", "C", "C", "Si", "Si", "Si", "Si", "Si", "C", "C", "C", "C", "C", "Si", "Si", "Si", "Si", "Si", "C", "C", "C", "C", "C", "Si", "Si", "Si", "Si", "Si", "C", "C", "C", "C", "C", "Si", "Si", "Si", "Si", "Si", "C", "C", "C", "C", "C", "Si", "Si", "Si", "Si", "Si", "C", "C", "C", "C", "C", "Si", "Si", "Si", "Si", "Si", "C", "C", "C", "C", "C", "Si", "Si", "Si", "Si", "Si", "C", "C", "C", "C", "C", "Si", "Si", "Si", "Si", "Si", "C", "C", "C", "C", "C", "Be", "Be", "Be", "Be", "Be", "Si", "Cu", "Cu", "Cu", "Cu", "Cu", "Cu", "Be", "Be", "Be", "Be", "Be", "Be", "Cu", "Cu", "Cu", "Cu", "Cu", "Cu", "Be", "Be", "Be", "Be", "Be", "Be", "Cu", "Cu", "Cu", "Cu", "Cu", "Cu"], "cartesian_positions_angstrom": [[1.372, 1.656, -14.242], [3.681, 2.994, -14.236], [-2.165, 2.59, -14.22], [-3.442, 4.803, -14.217], [0.018, 3.834, -14.163], [-1.269, 6.072, -14.161], [-3.096, 6.658, -12.814], [-0.377, 1.972, -12.817], [-1.772, 4.295, -12.754], [1.891, 3.516, -12.816], [-5.222, 5.184, -12.81], [0.63, 5.671, -12.778], [-0.001, 3.704, -11.673], [-1.405, 6.136, -11.671], [3.025, 1.794, -10.482], [-0.012, 1.731, -10.479], [-4.584, 4.488, -10.408], [1.584, 4.464, -10.407], [-1.591, 4.415, -10.295], [-1.542, 6.23, -9.757], [3.08, 3.548, -9.768], [0.006, 3.551, -9.757], [1.53, 0.908, -9.759], [-3.103, 3.55, -9.724], [1.534, 0.899, -7.875], [3.079, 3.552, -7.879], [-1.539, 6.226, -7.872], [0.004, 3.554, -7.871], [-3.087, 3.554, -7.839], [1.539, 2.671, -7.248], [-6.153, 5.333, -7.249], [-1.537, 2.666, -7.251], [-3.079, 5.337, -7.249], [-0.008, 5.329, -7.241], [-3.078, 5.334, -5.351], [-1.537, 2.664, -5.352], [-0.004, 5.329, -5.347], [-0.001, 0.002, -5.353], [1.538, 2.667, -5.352], [1.537, 0.89, -4.723], [-3.078, 3.554, -4.725], [-1.54, 6.22, -4.721], [3.076, 3.554, -4.723], [-0.001, 3.553, -4.721], [1.538, 0.888, -2.831], [-3.077, 3.553, -2.831], [-1.538, 6.217, -2.831], [3.077, 3.553, -2.831], [0.0, 3.553, -2.831], [0.0, 1.776, -2.204], [-4.615, 4.441, -2.204], [-3.077, 7.105, -2.204], [1.538, 4.441, -2.204], [-1.538, 4.441, -2.204], [0.0, 1.776, -0.317], [-4.615, 4.441, -0.317], [-3.077, 7.105, -0.317], [1.538, 4.441, -0.317], [-1.538, 4.441, -0.317], [-3.077, 5.329, 0.307], [-1.538, 2.664, 0.307], [0.0, 5.329, 0.307], [0.0, 0.0, 0.307], [1.538, 2.664, 0.307], [-3.077, 5.329, 2.2], [-1.538, 2.664, 2.2], [0.0, 5.329, 2.2], [0.0, 0.0, 2.2], [1.538, 2.664, 2.2], [0.0, 1.776, 2.831], [-4.615, 4.441, 2.831], [-3.077, 7.105, 2.831], [1.538, 4.441, 2.831], [-1.538, 4.441, 2.831], [0.001, 1.773, 4.724], [-4.614, 4.44, 4.722], [-3.076, 7.104, 4.722], [1.54, 4.438, 4.724], [-1.535, 4.439, 4.721], [1.542, 0.887, 5.341], [-3.072, 3.552, 5.336], [-1.538, 6.215, 5.34], [3.077, 3.55, 5.347], [0.002, 3.548, 5.345], [-3.072, 3.55, 7.223], [-4.615, 6.211, 7.234], [-1.533, 6.218, 7.232], [0.006, 3.546, 7.24], [3.08, 3.544, 7.245], [0.012, 5.33, 7.83], [0.01, -0.001, 7.85], [-3.076, 5.32, 7.852], [-1.543, 2.663, 7.857], [1.541, 2.651, 7.867], [0.004, 5.356, 9.717], [-3.028, 5.347, 9.745], [-1.535, 2.65, 9.755], [-6.138, 5.32, 9.763], [1.582, 2.649, 9.779], [0.005, 3.574, 10.314], [-1.512, 6.214, 10.338], [3.101, 3.541, 10.375], [-4.595, 6.186, 10.448], [-3.085, 3.558, 10.445], [-3.901, 4.762, 11.904], [3.283, 3.136, 12.082], [-2.689, 2.771, 12.048], [-1.514, 6.134, 12.08], [1.163, 1.434, 12.13], [-0.159, 3.785, 12.153], [-2.036, 4.349, 13.559], [-3.259, 6.533, 13.562], [-0.745, 2.079, 13.575], [-5.635, 5.171, 13.561], [1.603, 3.406, 13.58], [0.264, 5.67, 13.56], [-2.542, 2.547, 14.969], [-3.825, 4.76, 14.942], [1.072, 1.609, 14.928], [3.373, 2.98, 14.946], [-0.222, 3.872, 15.008], [-1.504, 6.096, 14.979], [-2.03, 4.326, 16.322], [-3.299, 6.534, 16.317], [1.582, 3.407, 16.307], [0.29, 5.646, 16.32], [-5.617, 5.199, 16.314], [-0.735, 2.089, 16.308], [-2.532, 2.528, 17.729], [-3.822, 4.759, 17.734], [1.054, 1.649, 17.727], [-0.229, 3.874, 17.732], [-1.504, 6.098, 17.763], [3.365, 2.978, 17.762], [-2.048, 4.334, 19.147], [-3.326, 6.524, 19.19], [1.572, 3.396, 19.143], [0.303, 5.642, 19.131], [-5.595, 5.22, 19.104], [-0.739, 2.116, 19.127]]}}, {"contact_face": "(100)", "contact_strains_percent": [0.7, -0.3], "area_angstrom2": 57.4, "formula": "C63Be46Cu40Si62", "electron_barrier_eV": 1.93, "hole_barrier_eV": 0.98, "interface_energy_J_per_m2": 1.98, "rough_electron_barrier_at_the_opposite_face_eV": 0.9, "k_mesh": [6, 4, 1], "largest_force_eV_per_angstrom": 0.045, "relaxation_settled": true, "thickest_mixed_layer_angstrom": 0.4, "contact_atoms": 86, "contact_atoms_over_3.6_angstrom_from_the_semiconductors": 55, "structure_from_the_learned_potential": {"lattice_angstrom": [[4.615, 2.664, 0.0], [-7.692, 7.993, 0.0], [3.835, -1.818, 36.966]], "species": ["Be", "Be", "Be", "Be", "Be", "Be", "Be", "Be", "Cu", "Cu", "Cu", "Cu", "Cu", "Cu", "Cu", "Cu", "Be", "Be", "Be", "Be", "Be", "Si", "Si", "Si", "Si", "Si", "Be", "Be", "C", "C", "C", "C", "C", "C", "C", "Si", "Si", "Si", "Si", "Si", "Si", "Si", "C", "C", "C", "C", "C", "C", "C", "Si", "Si", "Si", "Si", "Si", "Si", "Si", "C", "C", "C", "C", "C", "C", "C", "Si", "Si", "Si", "Si", "Si", "Si", "Si", "C", "C", "C", "C", "C", "C", "C", "Si", "Si", "Si", "Si", "Si", "Si", "Si", "C", "C", "C", "C", "C", "C", "C", "Si", "Si", "Si", "Si", "Si", "Si", "Si", "C", "C", "C", "C", "C", "C", "C", "Si", "Si", "Si", "Si", "Si", "Si", "Si", "C", "C", "C", "C", "C", "C", "C", "Si", "Si", "Si", "Si", "Si", "Si", "Si", "C", "C", "C", "C", "C", "C", "C", "Si", "Si", "Si", "Si", "Si", "Si", "Si", "C", "C", "C", "C", "C", "C", "C", "Be", "Be", "Be", "Be", "Be", "Be", "Be", "Si", "Cu", "Cu", "Cu", "Cu", "Cu", "Cu", "Cu", "Cu", "Be", "Be", "Be", "Be", "Be", "Be", "Be", "Be", "Cu", "Cu", "Cu", "Cu", "Cu", "Cu", "Cu", "Cu", "Be", "Be", "Be", "Be", "Be", "Be", "Be", "Be", "Cu", "Cu", "Cu", "Cu", "Cu", "Cu", "Cu", "Cu", "Be", "Be", "Be", "Be", "Be", "Be", "Be", "Be", "Cu", "Cu", "Cu", "Cu", "Cu", "Cu", "Cu", "Cu"], "cartesian_positions_angstrom": [[0.588, 3.004, -14.229], [-3.424, 9.964, -14.23], [-5.773, 8.552, -14.206], [2.865, 4.29, -14.166], [-2.064, 7.689, -14.153], [-4.528, 6.329, -14.119], [-3.021, 3.916, -14.04], [-0.76, 5.268, -14.024], [2.428, 2.344, -13.037], [-2.697, 5.922, -12.85], [0.096, 1.196, -12.88], [-0.255, 7.128, -12.75], [-1.162, 3.395, -12.723], [-6.353, 6.889, -12.749], [-3.904, 8.19, -12.764], [1.114, 4.65, -12.682], [-4.589, 6.328, -11.664], [2.957, 3.782, -11.608], [-5.854, 8.787, -11.613], [-0.972, 5.422, -11.596], [-2.972, 3.849, -11.569], [-3.038, 7.155, -10.383], [0.017, 1.846, -10.363], [-6.266, 7.075, -10.299], [1.408, 4.484, -10.262], [-0.053, 7.13, -10.251], [3.118, 1.81, -10.149], [-1.553, 4.341, -9.925], [-6.141, 8.889, -9.824], [3.05, 3.6, -9.822], [-1.547, 6.16, -9.807], [-4.63, 6.256, -9.754], [-3.117, 8.868, -9.728], [-3.118, 3.597, -9.719], [-0.023, 3.542, -9.684], [3.074, 3.562, -7.918], [-6.139, 8.892, -7.916], [-1.534, 6.195, -7.876], [-3.083, 8.88, -7.873], [-4.616, 6.234, -7.849], [0.0, 3.541, -7.835], [-3.08, 3.566, -7.84], [0.005, 0.014, -7.284], [-1.535, 7.983, -7.262], [1.556, 2.659, -7.256], [-4.621, 8.001, -7.246], [-3.079, 5.342, -7.239], [-1.548, 2.66, -7.238], [0.001, 5.327, -7.232], [-4.618, 7.998, -5.349], [-3.075, 5.334, -5.339], [-1.537, 7.992, -5.354], [-1.54, 2.659, -5.345], [-0.001, 5.33, -5.339], [0.003, 0.008, -5.369], [1.549, 2.661, -5.354], [1.538, 0.888, -4.723], [-4.617, 6.219, -4.723], [-3.075, 8.886, -4.732], [-3.076, 3.554, -4.719], [-1.538, 6.22, -4.718], [3.081, 3.55, -4.721], [0.004, 3.549, -4.724], [1.538, 0.888, -2.831], [-4.615, 6.217, -2.831], [-3.077, 8.882, -2.831], [-3.077, 3.553, -2.831], [-1.538, 6.217, -2.831], [3.077, 3.553, -2.831], [0.0, 3.553, -2.831], [0.0, 1.776, -2.204], [-6.153, 7.105, -2.204], [-4.615, 9.77, -2.204], [0.0, 7.105, -2.204], [-3.077, 7.105, -2.204], [1.538, 4.441, -2.204], [-1.538, 4.441, -2.204], [0.0, 1.776, -0.317], [-6.153, 7.105, -0.317], [-4.615, 9.77, -0.317], [0.0, 7.105, -0.317], [-3.077, 7.105, -0.317], [1.538, 4.441, -0.317], [-1.538, 4.441, -0.317], [-4.615, 7.993, 0.307], [-3.077, 5.329, 0.307], [-1.538, 7.993, 0.307], [-1.538, 2.664, 0.307], [0.0, 5.329, 0.307], [0.0, 0.0, 0.307], [1.538, 2.664, 0.307], [-4.615, 7.993, 2.2], [-3.077, 5.329, 2.2], [-1.538, 7.993, 2.2], [-1.538, 2.664, 2.2], [0.0, 5.329, 2.2], [0.0, 0.0, 2.2], [1.538, 2.664, 2.2], [0.0, 1.776, 2.831], [-6.153, 7.105, 2.831], [-4.615, 9.77, 2.831], [0.0, 7.105, 2.831], [-3.077, 7.105, 2.831], [1.538, 4.441, 2.831], [-1.538, 4.441, 2.831], [-0.0, 1.776, 4.721], [-6.152, 7.102, 4.722], [-4.613, 9.769, 4.72], [0.001, 7.102, 4.725], [-3.075, 7.1, 4.724], [1.537, 4.44, 4.722], [-1.541, 4.438, 4.725], [1.54, 0.887, 5.341], [-4.615, 6.215, 5.349], [-3.078, 8.878, 5.346], [-3.078, 3.548, 5.352], [-1.536, 6.213, 5.352], [3.076, 3.551, 5.344], [0.0, 3.551, 5.347], [1.539, 0.886, 7.23], [-3.077, 8.878, 7.239], [-0.003, 3.551, 7.242], [3.077, 3.556, 7.238], [-4.614, 6.21, 7.246], [-1.54, 6.21, 7.252], [-3.078, 3.545, 7.253], [-7.687, 7.995, 7.84], [-3.078, 5.322, 7.86], [-1.542, 7.992, 7.858], [-1.532, 2.663, 7.856], [-4.623, 7.992, 7.867], [1.534, 2.657, 7.861], [-0.002, 5.316, 7.882], [-0.005, 0.029, 9.735], [1.575, 2.68, 9.755], [-1.52, 7.99, 9.766], [-4.616, 7.98, 9.77], [-3.058, 5.318, 9.776], [-1.534, 2.657, 9.772], [0.017, 5.339, 9.804], [-3.083, 8.907, 10.326], [3.092, 3.555, 10.343], [-3.055, 3.542, 10.368], [-4.606, 6.204, 10.386], [-1.542, 6.227, 10.388], [1.52, 0.894, 10.45], [0.012, 3.516, 10.462], [0.681, 2.164, 11.908], [-4.361, 5.672, 12.054], [-5.769, 8.07, 12.062], [-1.806, 6.593, 12.095], [3.068, 3.502, 12.089], [-2.946, 3.265, 12.09], [-0.48, 4.231, 12.072], [-3.241, 9.101, 12.192], [-0.075, 6.286, 13.505], [2.556, 1.721, 13.504], [-2.402, 4.951, 13.509], [-3.74, 7.282, 13.517], [1.274, 3.994, 13.506], [-1.424, 8.614, 13.525], [-1.1, 2.623, 13.519], [0.23, 0.385, 13.524], [-0.578, 4.471, 14.826], [-5.588, 7.822, 14.836], [-4.223, 5.456, 14.833], [0.754, 2.177, 14.852], [-1.916, 6.788, 14.851], [-2.891, 3.137, 14.868], [-3.282, 9.153, 14.904], [3.051, 3.489, 14.909], [-3.755, 7.3, 16.165], [2.579, 1.646, 16.176], [1.229, 3.99, 16.186], [-0.101, 6.302, 16.177], [-1.439, 8.634, 16.168], [0.285, 0.328, 16.171], [-1.066, 2.659, 16.177], [-2.406, 4.972, 16.178], [-4.234, 5.473, 17.517], [-5.586, 7.808, 17.505], [0.762, 2.155, 17.512], [-0.583, 4.473, 17.52], [-1.929, 6.808, 17.515], [-3.274, 9.146, 17.498], [3.065, 3.482, 17.5], [-2.886, 3.139, 17.516], [-3.763, 7.322, 18.83], [2.587, 1.656, 18.829], [1.247, 3.977, 18.847], [-0.094, 6.296, 18.834], [-1.452, 8.646, 18.836], [0.274, 0.326, 18.826], [-1.061, 2.636, 18.837], [-2.405, 4.964, 18.83], [-4.228, 5.472, 20.144], [-5.604, 7.833, 20.159], [0.764, 2.155, 20.158], [-0.574, 4.446, 20.17], [-1.929, 6.794, 20.139], [-3.288, 9.174, 20.157], [3.062, 3.486, 20.175], [-2.865, 3.115, 20.179], [-3.766, 7.334, 21.464], [2.572, 1.669, 21.506], [1.236, 3.968, 21.547], [-0.088, 6.282, 21.48], [-1.447, 8.626, 21.426], [0.269, 0.356, 21.517], [-1.03, 2.62, 21.548], [-2.405, 4.966, 21.453]]}, "structure_relaxed_in_r2scan": {"lattice_angstrom": [[4.615, 2.664, 0.0], [-7.692, 7.993, 0.0], [3.834, -1.823, 37.013]], "species": ["Be", "Be", "Be", "Be", "Be", "Be", "Be", "Be", "Cu", "Cu", "Cu", "Cu", "Cu", "Cu", "Cu", "Cu", "Be", "Be", "Be", "Be", "Be", "Si", "Si", "Si", "Si", "Si", "Be", "Be", "C", "C", "C", "C", "C", "C", "C", "Si", "Si", "Si", "Si", "Si", "Si", "Si", "C", "C", "C", "C", "C", "C", "C", "Si", "Si", "Si", "Si", "Si", "Si", "Si", "C", "C", "C", "C", "C", "C", "C", "Si", "Si", "Si", "Si", "Si", "Si", "Si", "C", "C", "C", "C", "C", "C", "C", "Si", "Si", "Si", "Si", "Si", "Si", "Si", "C", "C", "C", "C", "C", "C", "C", "Si", "Si", "Si", "Si", "Si", "Si", "Si", "C", "C", "C", "C", "C", "C", "C", "Si", "Si", "Si", "Si", "Si", "Si", "Si", "C", "C", "C", "C", "C", "C", "C", "Si", "Si", "Si", "Si", "Si", "Si", "Si", "C", "C", "C", "C", "C", "C", "C", "Si", "Si", "Si", "Si", "Si", "Si", "Si", "C", "C", "C", "C", "C", "C", "C", "Be", "Be", "Be", "Be", "Be", "Be", "Be", "Si", "Cu", "Cu", "Cu", "Cu", "Cu", "Cu", "Cu", "Cu", "Be", "Be", "Be", "Be", "Be", "Be", "Be", "Be", "Cu", "Cu", "Cu", "Cu", "Cu", "Cu", "Cu", "Cu", "Be", "Be", "Be", "Be", "Be", "Be", "Be", "Be", "Cu", "Cu", "Cu", "Cu", "Cu", "Cu", "Cu", "Cu", "Be", "Be", "Be", "Be", "Be", "Be", "Be", "Be", "Cu", "Cu", "Cu", "Cu", "Cu", "Cu", "Cu", "Cu"], "cartesian_positions_angstrom": [[0.6, 3.008, -14.243], [-3.4, 9.982, -14.239], [-5.815, 8.569, -14.229], [2.866, 4.264, -14.202], [-2.05, 7.713, -14.151], [-4.534, 6.308, -14.141], [-3.046, 3.927, -14.092], [-0.751, 5.296, -14.028], [2.431, 2.339, -13.048], [-2.695, 5.948, -12.833], [0.087, 1.216, -12.862], [-0.236, 7.134, -12.744], [-1.191, 3.398, -12.801], [-6.349, 6.916, -12.748], [-3.915, 8.196, -12.795], [1.129, 4.65, -12.695], [-4.601, 6.336, -11.662], [2.955, 3.73, -11.587], [-5.869, 8.812, -11.601], [-0.939, 5.392, -11.629], [-2.964, 3.832, -11.557], [-3.054, 7.153, -10.381], [0.007, 1.833, -10.362], [-6.265, 7.078, -10.3], [1.396, 4.482, -10.281], [-0.058, 7.136, -10.259], [3.112, 1.801, -10.141], [-1.55, 4.349, -9.931], [-6.148, 8.884, -9.809], [3.04, 3.603, -9.812], [-1.551, 6.167, -9.816], [-4.631, 6.257, -9.744], [-3.115, 8.866, -9.724], [-3.125, 3.598, -9.728], [-0.022, 3.531, -9.684], [3.072, 3.561, -7.912], [-6.138, 8.89, -7.906], [-1.531, 6.195, -7.876], [-3.08, 8.877, -7.868], [-4.613, 6.233, -7.844], [0.006, 3.534, -7.836], [-3.079, 3.566, -7.846], [0.004, 0.011, -7.278], [-1.531, 7.982, -7.257], [1.556, 2.657, -7.247], [-4.619, 7.998, -7.242], [-3.078, 5.339, -7.24], [-1.548, 2.661, -7.238], [0.004, 5.323, -7.238], [-4.618, 7.997, -5.349], [-3.077, 5.332, -5.342], [-1.536, 7.988, -5.352], [-1.541, 2.659, -5.346], [-0.001, 5.327, -5.344], [0.002, 0.006, -5.367], [1.548, 2.659, -5.352], [1.538, 0.886, -4.723], [-4.616, 6.218, -4.724], [-3.075, 8.884, -4.733], [-3.078, 3.554, -4.722], [-1.538, 6.216, -4.72], [3.08, 3.55, -4.722], [0.003, 3.549, -4.726], [1.538, 0.888, -2.831], [-4.615, 6.217, -2.831], [-3.077, 8.882, -2.831], [-3.077, 3.553, -2.831], [-1.538, 6.217, -2.831], [3.077, 3.553, -2.831], [0.0, 3.553, -2.831], [0.0, 1.776, -2.204], [-6.153, 7.105, -2.204], [-4.615, 9.77, -2.204], [0.0, 7.105, -2.204], [-3.077, 7.105, -2.204], [1.538, 4.441, -2.204], [-1.538, 4.441, -2.204], [0.0, 1.776, -0.317], [-6.153, 7.105, -0.317], [-4.615, 9.77, -0.317], [0.0, 7.105, -0.317], [-3.077, 7.105, -0.317], [1.538, 4.441, -0.317], [-1.538, 4.441, -0.317], [-4.615, 7.993, 0.307], [-3.077, 5.329, 0.307], [-1.538, 7.993, 0.307], [-1.538, 2.664, 0.307], [0.0, 5.329, 0.307], [0.0, 0.0, 0.307], [1.538, 2.664, 0.307], [-4.615, 7.993, 2.2], [-3.077, 5.329, 2.2], [-1.538, 7.993, 2.2], [-1.538, 2.664, 2.2], [0.0, 5.329, 2.2], [0.0, 0.0, 2.2], [1.538, 2.664, 2.2], [0.0, 1.776, 2.831], [-6.153, 7.105, 2.831], [-4.615, 9.77, 2.831], [0.0, 7.105, 2.831], [-3.077, 7.105, 2.831], [1.538, 4.441, 2.831], [-1.538, 4.441, 2.831], [-0.0, 1.777, 4.722], [-6.152, 7.104, 4.723], [-4.614, 9.77, 4.72], [-0.0, 7.102, 4.726], [-3.076, 7.102, 4.724], [1.536, 4.441, 4.722], [-1.54, 4.439, 4.726], [1.541, 0.889, 5.338], [-4.615, 6.216, 5.345], [-3.078, 8.88, 5.343], [-3.078, 3.549, 5.349], [-1.537, 6.214, 5.348], [3.075, 3.552, 5.341], [0.001, 3.552, 5.344], [1.539, 0.888, 7.224], [-3.075, 8.88, 7.234], [-0.004, 3.552, 7.236], [3.08, 3.558, 7.23], [-4.615, 6.21, 7.24], [-1.54, 6.209, 7.247], [-3.077, 3.548, 7.248], [-7.685, 7.997, 7.834], [-3.078, 5.324, 7.856], [-1.542, 7.993, 7.853], [-1.532, 2.664, 7.852], [-4.623, 7.995, 7.86], [1.536, 2.661, 7.854], [-0.002, 5.316, 7.876], [-0.007, 0.032, 9.719], [1.584, 2.691, 9.74], [-1.512, 7.988, 9.756], [-4.613, 7.98, 9.756], [-3.057, 5.32, 9.768], [-1.536, 2.659, 9.76], [0.023, 5.345, 9.792], [-3.081, 8.913, 10.32], [3.097, 3.559, 10.345], [-3.05, 3.543, 10.368], [-4.604, 6.208, 10.381], [-1.539, 6.227, 10.384], [1.52, 0.901, 10.441], [0.014, 3.519, 10.46], [0.647, 2.174, 11.85], [-4.368, 5.692, 12.05], [-5.78, 8.099, 12.025], [-1.794, 6.586, 12.083], [3.066, 3.502, 12.078], [-2.949, 3.266, 12.081], [-0.486, 4.253, 12.052], [-3.226, 9.099, 12.161], [-0.078, 6.274, 13.508], [2.563, 1.712, 13.514], [-2.399, 4.947, 13.514], [-3.729, 7.291, 13.525], [1.273, 3.994, 13.504], [-1.434, 8.598, 13.535], [-1.101, 2.623, 13.52], [0.235, 0.376, 13.526], [-0.577, 4.462, 14.816], [-5.583, 7.807, 14.835], [-4.222, 5.458, 14.812], [0.747, 2.179, 14.842], [-1.907, 6.768, 14.85], [-2.892, 3.148, 14.854], [-3.276, 9.142, 14.917], [3.05, 3.503, 14.896], [-3.75, 7.294, 16.149], [2.577, 1.647, 16.151], [1.232, 3.994, 16.167], [-0.096, 6.297, 16.164], [-1.434, 8.622, 16.149], [0.285, 0.325, 16.145], [-1.073, 2.66, 16.167], [-2.408, 4.97, 16.172], [-4.241, 5.47, 17.531], [-5.591, 7.806, 17.505], [0.754, 2.154, 17.514], [-0.58, 4.469, 17.533], [-1.926, 6.81, 17.525], [-3.272, 9.148, 17.503], [3.072, 3.479, 17.509], [-2.891, 3.136, 17.534], [-3.767, 7.323, 18.835], [2.582, 1.662, 18.842], [1.248, 3.976, 18.862], [-0.096, 6.29, 18.846], [-1.45, 8.646, 18.854], [0.275, 0.325, 18.83], [-1.063, 2.635, 18.839], [-2.404, 4.965, 18.824], [-4.216, 5.462, 20.162], [-5.609, 7.833, 20.17], [0.753, 2.155, 20.184], [-0.577, 4.448, 20.188], [-1.938, 6.79, 20.148], [-3.288, 9.17, 20.172], [3.069, 3.489, 20.195], [-2.869, 3.129, 20.203], [-3.775, 7.336, 21.5], [2.573, 1.669, 21.556], [1.238, 3.976, 21.604], [-0.096, 6.28, 21.549], [-1.441, 8.611, 21.465], [0.266, 0.352, 21.55], [-1.044, 2.626, 21.58], [-2.398, 4.971, 21.486]]}}, {"contact_face": "(110)", "contact_strains_percent": [1.7, -0.3], "area_angstrom2": 41.0, "formula": "C45Be28Cu28Si45", "electron_barrier_eV": 1.65, "hole_barrier_eV": 1.26, "interface_energy_J_per_m2": 1.99, "rough_electron_barrier_at_the_opposite_face_eV": 1.57, "k_mesh": [6, 4, 1], "largest_force_eV_per_angstrom": 0.103, "relaxation_settled": true, "thickest_mixed_layer_angstrom": 0.0, "contact_atoms": 56, "contact_atoms_over_3.6_angstrom_from_the_semiconductors": 40, "structure_from_the_learned_potential": {"lattice_angstrom": [[4.615, 2.664, 0.0], [-6.153, 5.329, 0.0], [-1.097, -1.433, 36.075]], "species": ["Cu", "Cu", "Cu", "Cu", "Be", "Be", "Be", "Be", "Be", "Be", "Be", "Be", "Cu", "Cu", "Cu", "Cu", "Si", "Si", "Si", "Si", "Si", "C", "C", "C", "C", "C", "Si", "Si", "Si", "Si", "Si", "C", "C", "C", "C", "C", "Si", "Si", "Si", "Si", "Si", "C", "C", "C", "C", "C", "Si", "Si", "Si", "Si", "Si", "C", "C", "C", "C", "C", "Si", "Si", "Si", "Si", "Si", "C", "C", "C", "C", "C", "Si", "Si", "Si", "Si", "Si", "C", "C", "C", "C", "C", "Si", "Si", "Si", "Si", "Si", "C", "C", "C", "C", "C", "Si", "Si", "Si", "Si", "Si", "C", "C", "C", "C", "C", "Si", "Si", "Si", "Si", "Si", "C", "C", "C", "C", "C", "Be", "Be", "Be", "Be", "Cu", "Cu", "Cu", "Cu", "Cu", "Cu", "Cu", "Cu", "Be", "Be", "Be", "Be", "Be", "Be", "Be", "Be", "Cu", "Cu", "Cu", "Cu", "Be", "Be", "Be", "Be", "Cu", "Cu", "Cu", "Cu", "Be", "Be", "Be", "Be", "Cu", "Cu", "Cu", "Cu"], "cartesian_positions_angstrom": [[-3.147, 4.27, -14.58], [3.364, 3.635, -14.561], [-0.868, 5.667, -14.576], [1.084, 2.305, -14.566], [1.217, 4.619, -14.478], [-2.99, 6.602, -14.477], [-5.261, 5.326, -14.434], [-1.009, 3.312, -14.428], [-0.081, 1.655, -12.756], [-1.972, 4.903, -12.762], [0.269, 6.364, -12.75], [2.224, 2.959, -12.703], [-2.238, 2.594, -12.641], [-1.863, 7.296, -12.62], [-4.091, 5.949, -12.511], [0.112, 4.013, -12.484], [-0.01, 1.772, -10.433], [-1.538, 4.435, -10.433], [-4.62, 4.447, -10.426], [3.075, 1.784, -10.403], [1.546, 4.44, -10.398], [-1.54, 6.216, -9.774], [1.534, 0.892, -9.765], [-0.0, 3.55, -9.768], [-3.08, 3.555, -9.771], [3.074, 3.553, -9.751], [-1.537, 6.216, -7.876], [-3.077, 3.557, -7.875], [-4.615, 6.218, -7.87], [0.001, 3.554, -7.871], [3.077, 3.553, -7.866], [-1.537, 7.992, -7.25], [-3.076, 5.331, -7.25], [0.002, 5.331, -7.251], [-1.538, 2.667, -7.251], [1.537, 2.665, -7.248], [-3.076, 5.331, -5.353], [-1.538, 2.666, -5.353], [0.002, 5.331, -5.353], [0.002, 0.0, -5.353], [1.539, 2.666, -5.352], [1.539, 0.889, -4.72], [-3.075, 3.554, -4.72], [-1.537, 6.217, -4.72], [3.078, 3.553, -4.721], [0.0, 3.554, -4.72], [1.538, 0.888, -2.831], [-3.077, 3.553, -2.831], [-1.538, 6.217, -2.831], [3.077, 3.553, -2.831], [0.0, 3.553, -2.831], [0.0, 1.776, -2.204], [-4.615, 4.441, -2.204], [-3.077, 7.105, -2.204], [1.538, 4.441, -2.204], [-1.538, 4.441, -2.204], [0.0, 1.776, -0.317], [-4.615, 4.441, -0.317], [-3.077, 7.105, -0.317], [1.538, 4.441, -0.317], [-1.538, 4.441, -0.317], [-3.077, 5.329, 0.307], [-1.538, 2.664, 0.307], [0.0, 5.329, 0.307], [0.0, 0.0, 0.307], [1.538, 2.664, 0.307], [-3.077, 5.329, 2.2], [-1.538, 2.664, 2.2], [0.0, 5.329, 2.2], [0.0, 0.0, 2.2], [1.538, 2.664, 2.2], [0.0, 1.776, 2.831], [-4.615, 4.441, 2.831], [-3.077, 7.105, 2.831], [1.538, 4.441, 2.831], [-1.538, 4.441, 2.831], [-0.002, 1.772, 4.72], [-4.614, 4.441, 4.72], [-3.08, 7.103, 4.72], [1.541, 4.438, 4.72], [-1.537, 4.439, 4.717], [1.535, 0.887, 5.355], [-3.074, 3.552, 5.345], [-1.539, 6.218, 5.342], [3.076, 3.546, 5.355], [0.002, 3.548, 5.342], [0.001, 3.542, 7.226], [-1.544, 6.218, 7.226], [-3.07, 3.553, 7.232], [3.078, 3.542, 7.251], [1.532, 0.89, 7.251], [-0.006, 5.322, 7.826], [-1.529, 2.656, 7.854], [-3.076, 5.336, 7.853], [-1.537, 7.98, 7.887], [1.531, 2.667, 7.886], [0.028, 5.339, 9.698], [-3.08, 5.313, 9.747], [-1.549, 2.661, 9.747], [-1.531, 7.979, 9.802], [1.533, 2.67, 9.801], [-3.08, 3.545, 10.3], [-4.604, 6.211, 10.426], [3.082, 3.557, 10.426], [-1.513, 6.162, 10.436], [-0.029, 3.594, 10.435], [-0.846, 4.837, 11.857], [-3.085, 3.543, 12.071], [1.21, 1.387, 12.13], [3.349, 3.014, 12.13], [1.234, 3.824, 12.228], [-0.685, 7.146, 12.229], [-0.89, 2.548, 12.244], [-2.852, 5.945, 12.242], [-1.923, 4.216, 13.898], [0.336, 5.521, 13.901], [-0.022, 0.871, 13.97], [2.283, 2.206, 13.969], [-4.062, 5.183, 13.994], [-2.155, 1.877, 13.995], [0.178, 3.193, 14.114], [-1.76, 6.545, 14.114], [3.441, 2.856, 15.872], [-3.102, 3.531, 15.8], [1.126, 1.543, 15.876], [-0.794, 4.865, 15.841], [-1.003, 2.528, 15.91], [-2.924, 5.852, 15.912], [1.334, 3.877, 15.916], [-5.201, 4.541, 15.913], [-2.139, 1.864, 17.806], [-4.066, 5.205, 17.811], [0.165, 3.201, 17.792], [-1.755, 6.524, 17.785], [-1.955, 4.195, 17.74], [2.283, 2.204, 17.773], [0.363, 5.537, 17.742], [-0.029, 0.867, 17.768], [-3.103, 3.536, 19.62], [1.125, 1.529, 19.63], [-0.796, 4.86, 19.608], [3.439, 2.87, 19.645], [-2.91, 5.877, 19.69], [1.323, 3.862, 19.691], [-5.221, 4.519, 19.686], [-0.996, 2.539, 19.687]]}, "structure_relaxed_in_r2scan": {"lattice_angstrom": [[4.615, 2.664, 0.0], [-6.153, 5.329, 0.0], [-1.121, -1.41, 36.132]], "species": ["Cu", "Cu", "Cu", "Cu", "Be", "Be", "Be", "Be", "Be", "Be", "Be", "Be", "Cu", "Cu", "Cu", "Cu", "Si", "Si", "Si", "Si", "Si", "C", "C", "C", "C", "C", "Si", "Si", "Si", "Si", "Si", "C", "C", "C", "C", "C", "Si", "Si", "Si", "Si", "Si", "C", "C", "C", "C", "C", "Si", "Si", "Si", "Si", "Si", "C", "C", "C", "C", "C", "Si", "Si", "Si", "Si", "Si", "C", "C", "C", "C", "C", "Si", "Si", "Si", "Si", "Si", "C", "C", "C", "C", "C", "Si", "Si", "Si", "Si", "Si", "C", "C", "C", "C", "C", "Si", "Si", "Si", "Si", "Si", "C", "C", "C", "C", "C", "Si", "Si", "Si", "Si", "Si", "C", "C", "C", "C", "C", "Be", "Be", "Be", "Be", "Cu", "Cu", "Cu", "Cu", "Cu", "Cu", "Cu", "Cu", "Be", "Be", "Be", "Be", "Be", "Be", "Be", "Be", "Cu", "Cu", "Cu", "Cu", "Be", "Be", "Be", "Be", "Cu", "Cu", "Cu", "Cu", "Be", "Be", "Be", "Be", "Cu", "Cu", "Cu", "Cu"], "cartesian_positions_angstrom": [[-3.133, 4.257, -14.546], [3.374, 3.625, -14.544], [-0.86, 5.657, -14.553], [1.099, 2.284, -14.572], [1.227, 4.607, -14.524], [-2.971, 6.594, -14.516], [-5.252, 5.318, -14.475], [-0.989, 3.3, -14.464], [-0.054, 1.663, -12.736], [-1.943, 4.884, -12.726], [0.272, 6.367, -12.722], [2.217, 2.93, -12.695], [-2.226, 2.571, -12.654], [-1.856, 7.306, -12.628], [-4.054, 5.936, -12.545], [0.144, 4.018, -12.506], [-0.012, 1.781, -10.442], [-1.543, 4.445, -10.432], [-4.622, 4.45, -10.429], [3.075, 1.785, -10.413], [1.538, 4.45, -10.403], [-1.542, 6.221, -9.761], [1.529, 0.898, -9.76], [-0.006, 3.555, -9.757], [-3.084, 3.561, -9.76], [3.068, 3.557, -9.754], [-1.543, 6.22, -7.872], [-3.083, 3.557, -7.871], [-4.62, 6.221, -7.872], [-0.004, 3.556, -7.87], [3.07, 3.555, -7.868], [-1.542, 7.996, -7.244], [-3.081, 5.332, -7.245], [-0.005, 5.332, -7.244], [-1.543, 2.668, -7.245], [1.534, 2.667, -7.242], [-3.079, 5.331, -5.352], [-1.541, 2.666, -5.351], [-0.002, 5.331, -5.352], [-0.002, 0.001, -5.351], [1.535, 2.665, -5.351], [1.536, 0.889, -4.718], [-3.078, 3.555, -4.719], [-1.54, 6.218, -4.718], [3.074, 3.554, -4.719], [-0.002, 3.555, -4.718], [1.538, 0.888, -2.831], [-3.077, 3.553, -2.831], [-1.538, 6.217, -2.831], [3.077, 3.553, -2.831], [0.0, 3.553, -2.831], [0.0, 1.776, -2.204], [-4.615, 4.441, -2.204], [-3.077, 7.105, -2.204], [1.538, 4.441, -2.204], [-1.538, 4.441, -2.204], [0.0, 1.776, -0.317], [-4.615, 4.441, -0.317], [-3.077, 7.105, -0.317], [1.538, 4.441, -0.317], [-1.538, 4.441, -0.317], [-3.077, 5.329, 0.307], [-1.538, 2.664, 0.307], [0.0, 5.329, 0.307], [0.0, 0.0, 0.307], [1.538, 2.664, 0.307], [-3.077, 5.329, 2.2], [-1.538, 2.664, 2.2], [0.0, 5.329, 2.2], [0.0, 0.0, 2.2], [1.538, 2.664, 2.2], [0.0, 1.776, 2.831], [-4.615, 4.441, 2.831], [-3.077, 7.105, 2.831], [1.538, 4.441, 2.831], [-1.538, 4.441, 2.831], [0.0, 1.772, 4.719], [-4.614, 4.44, 4.719], [-3.078, 7.104, 4.719], [1.541, 4.438, 4.719], [-1.535, 4.439, 4.716], [1.538, 0.887, 5.349], [-3.073, 3.552, 5.341], [-1.538, 6.216, 5.337], [3.078, 3.547, 5.35], [0.004, 3.548, 5.337], [0.005, 3.542, 7.221], [-1.539, 6.216, 7.222], [-3.068, 3.552, 7.229], [3.082, 3.544, 7.244], [1.537, 0.888, 7.243], [-0.003, 5.32, 7.824], [-1.525, 2.658, 7.847], [-3.072, 5.335, 7.847], [-1.533, 7.978, 7.873], [1.534, 2.666, 7.871], [0.033, 5.338, 9.698], [-3.07, 5.314, 9.741], [-1.538, 2.662, 9.742], [-1.521, 7.98, 9.784], [1.545, 2.672, 9.782], [-3.073, 3.544, 10.304], [-4.598, 6.217, 10.401], [3.093, 3.55, 10.395], [-1.506, 6.17, 10.426], [-0.014, 3.588, 10.425], [-0.842, 4.852, 11.869], [-3.097, 3.538, 12.077], [1.199, 1.396, 12.102], [3.35, 3.016, 12.102], [1.224, 3.82, 12.238], [-0.692, 7.144, 12.247], [-0.895, 2.564, 12.251], [-2.857, 5.941, 12.238], [-1.92, 4.222, 13.902], [0.323, 5.515, 13.912], [-0.025, 0.868, 13.959], [2.27, 2.212, 13.947], [-4.056, 5.176, 14.006], [-2.161, 1.894, 14.0], [0.166, 3.192, 14.135], [-1.771, 6.544, 14.129], [3.428, 2.849, 15.863], [-3.103, 3.541, 15.81], [1.131, 1.55, 15.871], [-0.803, 4.863, 15.85], [-1.004, 2.512, 15.932], [-2.926, 5.849, 15.932], [1.33, 3.886, 15.926], [-5.213, 4.549, 15.927], [-2.15, 1.865, 17.823], [-4.07, 5.207, 17.82], [0.166, 3.203, 17.81], [-1.76, 6.523, 17.809], [-1.956, 4.193, 17.781], [2.282, 2.2, 17.798], [0.356, 5.537, 17.783], [-0.035, 0.872, 17.78], [-3.11, 3.54, 19.687], [1.119, 1.54, 19.681], [-0.803, 4.865, 19.678], [3.428, 2.868, 19.7], [-2.917, 5.878, 19.72], [1.318, 3.87, 19.724], [-5.225, 4.524, 19.7], [-1.002, 2.541, 19.692]]}}, {"contact_face": "(100)", "contact_strains_percent": [3.4, -4.9], "area_angstrom2": 49.2, "formula": "C54Be37Cu35Si54", "electron_barrier_eV": 1.74, "hole_barrier_eV": 1.17, "interface_energy_J_per_m2": 1.84, "rough_electron_barrier_at_the_opposite_face_eV": 1.24, "k_mesh": [4, 4, 1], "largest_force_eV_per_angstrom": 0.056, "relaxation_settled": true, "thickest_mixed_layer_angstrom": 0.3, "contact_atoms": 72, "contact_atoms_over_3.6_angstrom_from_the_semiconductors": 48, "structure_from_the_learned_potential": {"lattice_angstrom": [[-3.077, 5.329, 0.0], [-6.153, -5.329, 0.0], [-0.831, -2.176, 37.166]], "species": ["Be", "Be", "Be", "Be", "Be", "Be", "Be", "Cu", "Cu", "Cu", "Cu", "Cu", "Cu", "Cu", "Be", "Be", "Si", "Si", "Si", "Si", "Si", "Be", "C", "C", "C", "C", "C", "C", "Si", "Si", "Si", "Si", "Si", "Si", "C", "C", "C", "C", "C", "C", "Si", "Si", "Si", "Si", "Si", "Si", "C", "C", "C", "C", "C", "C", "Si", "Si", "Si", "Si", "Si", "Si", "C", "C", "C", "C", "C", "C", "Si", "Si", "Si", "Si", "Si", "Si", "C", "C", "C", "C", "C", "C", "Si", "Si", "Si", "Si", "Si", "Si", "C", "C", "C", "C", "C", "C", "Si", "Si", "Si", "Si", "Si", "Si", "C", "C", "C", "C", "C", "C", "Si", "Si", "Si", "Si", "Si", "Si", "C", "C", "C", "C", "C", "C", "Si", "Si", "Si", "Si", "Si", "Si", "C", "C", "C", "C", "C", "C", "Be", "Be", "Be", "Be", "Be", "Be", "Si", "Cu", "Cu", "Cu", "Cu", "Cu", "Cu", "Cu", "Be", "Be", "Be", "Be", "Be", "Be", "Be", "Cu", "Cu", "Cu", "Cu", "Cu", "Cu", "Cu", "Be", "Be", "Be", "Be", "Be", "Be", "Be", "Cu", "Cu", "Cu", "Cu", "Cu", "Cu", "Cu", "Be", "Be", "Be", "Be", "Be", "Be", "Be", "Cu", "Cu", "Cu", "Cu", "Cu", "Cu", "Cu"], "cartesian_positions_angstrom": [[-4.525, -3.665, -14.209], [-2.735, 4.73, -14.143], [-5.434, 0.146, -14.135], [-6.749, -2.104, -14.144], [-3.205, -1.389, -14.014], [-4.063, 2.407, -14.008], [-1.953, 0.976, -13.943], [-5.934, 1.941, -12.788], [-6.181, -3.942, -12.784], [-1.33, -0.959, -12.731], [-7.214, -0.264, -12.733], [-5.042, -1.689, -12.705], [-2.293, 2.873, -12.617], [-3.769, 0.529, -12.587], [-3.088, -1.576, -11.632], [-1.764, 0.876, -11.545], [-7.696, -0.929, -10.415], [-6.126, 1.74, -10.396], [-6.125, -3.552, -10.396], [-4.667, -0.817, -10.32], [-1.433, -0.928, -10.262], [-3.13, 1.792, -10.07], [-7.679, 0.876, -9.786], [-1.544, 0.89, -9.776], [-3.074, -1.765, -9.766], [-6.153, -1.79, -9.753], [-4.626, 0.911, -9.739], [-3.023, 3.523, -9.737], [-1.544, 0.896, -7.892], [-7.69, 0.881, -7.88], [-4.623, 0.897, -7.874], [-3.06, 3.551, -7.87], [-3.077, -1.771, -7.863], [-6.155, -1.779, -7.859], [-4.61, -2.667, -7.255], [-0.004, 0.006, -7.254], [-3.08, 0.006, -7.253], [-4.614, 2.673, -7.248], [-6.156, -0.002, -7.242], [-7.686, -2.669, -7.238], [-6.154, 0.0, -5.35], [-4.613, 2.668, -5.352], [-4.612, -2.665, -5.352], [-3.076, 0.002, -5.353], [-1.536, 2.662, -5.348], [-0.0, 0.003, -5.356], [-7.692, 0.889, -4.72], [-3.076, -1.775, -4.721], [-6.151, -1.777, -4.72], [-4.615, 0.89, -4.722], [-3.074, 3.554, -4.721], [-1.538, 0.887, -4.718], [-7.692, 0.888, -2.831], [-3.077, -1.776, -2.831], [-6.153, -1.776, -2.831], [-4.615, 0.888, -2.831], [-3.077, 3.553, -2.831], [-1.538, 0.888, -2.831], [-6.153, -3.553, -2.204], [-4.615, -0.888, -2.204], [-7.692, -0.888, -2.204], [-6.153, 1.776, -2.204], [-1.538, -0.888, -2.204], [-3.077, 1.776, -2.204], [-6.153, -3.553, -0.317], [-4.615, -0.888, -0.317], [-7.692, -0.888, -0.317], [-6.153, 1.776, -0.317], [-1.538, -0.888, -0.317], [-3.077, 1.776, -0.317], [-6.153, 0.0, 0.307], [-4.615, 2.664, 0.307], [-4.615, -2.664, 0.307], [-3.077, 0.0, 0.307], [-1.538, 2.664, 0.307], [0.0, 0.0, 0.307], [-6.153, 0.0, 2.2], [-4.615, 2.664, 2.2], [-4.615, -2.664, 2.2], [-3.077, 0.0, 2.2], [-1.538, 2.664, 2.2], [0.0, 0.0, 2.2], [-6.153, -3.553, 2.831], [-4.615, -0.888, 2.831], [-7.692, -0.888, 2.831], [-6.153, 1.776, 2.831], [-1.538, -0.888, 2.831], [-3.077, 1.776, 2.831], [-6.153, -3.554, 4.721], [-4.614, -0.889, 4.724], [-7.69, -0.891, 4.722], [-6.153, 1.775, 4.722], [-1.541, -0.89, 4.721], [-3.079, 1.774, 4.72], [-7.692, 0.886, 5.346], [-3.077, -1.781, 5.352], [-6.151, -1.78, 5.348], [-4.616, 0.888, 5.349], [-3.079, 3.551, 5.342], [-1.538, 0.886, 5.344], [-3.079, 3.547, 7.231], [-1.545, 0.887, 7.234], [-7.685, 0.885, 7.238], [-4.618, 0.887, 7.247], [-6.149, -1.782, 7.245], [-3.075, -1.783, 7.251], [-7.698, -2.663, 7.846], [-3.079, -0.003, 7.851], [-6.157, -0.005, 7.86], [-9.227, -0.006, 7.856], [-4.606, 2.666, 7.874], [-4.612, -2.68, 7.878], [-0.015, 0.006, 9.739], [-7.69, -2.637, 9.743], [-3.107, -0.005, 9.756], [-6.154, -0.02, 9.772], [-4.634, 2.667, 9.79], [-4.623, -2.661, 9.799], [-1.551, 0.906, 10.314], [-6.161, -1.79, 10.358], [-4.626, 0.881, 10.37], [-3.075, -1.766, 10.384], [-3.059, 3.57, 10.46], [-7.697, 0.847, 10.458], [-8.381, -0.5, 11.928], [-4.836, 0.51, 12.068], [-7.168, 1.526, 12.069], [-3.456, 2.788, 12.081], [-6.196, -1.953, 12.094], [-2.837, -1.458, 12.101], [-1.466, 1.013, 12.185], [-0.999, -0.866, 13.529], [-5.368, 2.177, 13.534], [-6.626, -0.137, 13.535], [-5.786, -3.904, 13.554], [-1.779, 2.978, 13.55], [-4.508, -1.658, 13.569], [-3.227, 0.619, 13.583], [-8.426, -0.494, 14.898], [-3.606, 2.573, 14.891], [-7.107, 1.775, 14.917], [-2.732, -1.265, 14.94], [-4.937, 0.254, 14.958], [-1.414, 1.039, 14.981], [-6.228, -2.023, 14.988], [-1.863, 2.936, 16.274], [-5.786, -3.928, 16.277], [-6.688, -0.117, 16.285], [-3.177, 0.654, 16.276], [-4.036, 4.457, 16.262], [-4.471, -1.644, 16.3], [-5.358, 2.172, 16.273], [-8.444, -0.5, 17.648], [-6.253, -2.026, 17.639], [-7.113, 1.776, 17.65], [-3.605, 2.561, 17.649], [-1.403, 1.028, 17.633], [-4.932, 0.265, 17.651], [-2.707, -1.249, 17.647], [-1.848, 2.93, 19.017], [-5.804, -3.924, 19.005], [-6.69, -0.122, 19.014], [-3.161, 0.652, 18.996], [-4.037, 4.458, 19.015], [-4.484, -1.643, 18.985], [-5.358, 2.169, 18.996], [-8.449, -0.488, 20.4], [-6.217, -2.012, 20.369], [-7.107, 1.791, 20.352], [-3.629, 2.548, 20.375], [-1.402, 1.012, 20.372], [-4.922, 0.267, 20.344], [-2.733, -1.27, 20.335], [-1.842, 2.913, 21.673], [-5.776, -3.904, 21.724], [-6.643, -0.102, 21.733], [-3.188, 0.63, 21.713], [-4.105, 4.449, 21.748], [-4.452, -1.644, 21.746], [-5.384, 2.174, 21.779]]}, "structure_relaxed_in_r2scan": {"lattice_angstrom": [[-3.077, 5.329, 0.0], [-6.153, -5.329, 0.0], [-0.831, -2.19, 37.139]], "species": ["Be", "Be", "Be", "Be", "Be", "Be", "Be", "Cu", "Cu", "Cu", "Cu", "Cu", "Cu", "Cu", "Be", "Be", "Si", "Si", "Si", "Si", "Si", "Be", "C", "C", "C", "C", "C", "C", "Si", "Si", "Si", "Si", "Si", "Si", "C", "C", "C", "C", "C", "C", "Si", "Si", "Si", "Si", "Si", "Si", "C", "C", "C", "C", "C", "C", "Si", "Si", "Si", "Si", "Si", "Si", "C", "C", "C", "C", "C", "C", "Si", "Si", "Si", "Si", "Si", "Si", "C", "C", "C", "C", "C", "C", "Si", "Si", "Si", "Si", "Si", "Si", "C", "C", "C", "C", "C", "C", "Si", "Si", "Si", "Si", "Si", "Si", "C", "C", "C", "C", "C", "C", "Si", "Si", "Si", "Si", "Si", "Si", "C", "C", "C", "C", "C", "C", "Si", "Si", "Si", "Si", "Si", "Si", "C", "C", "C", "C", "C", "C", "Be", "Be", "Be", "Be", "Be", "Be", "Si", "Cu", "Cu", "Cu", "Cu", "Cu", "Cu", "Cu", "Be", "Be", "Be", "Be", "Be", "Be", "Be", "Cu", "Cu", "Cu", "Cu", "Cu", "Cu", "Cu", "Be", "Be", "Be", "Be", "Be", "Be", "Be", "Cu", "Cu", "Cu", "Cu", "Cu", "Cu", "Cu", "Be", "Be", "Be", "Be", "Be", "Be", "Be", "Cu", "Cu", "Cu", "Cu", "Cu", "Cu", "Cu"], "cartesian_positions_angstrom": [[-4.529, -3.65, -14.173], [-2.753, 4.756, -14.09], [-5.427, 0.183, -14.118], [-6.746, -2.114, -14.109], [-3.193, -1.402, -14.008], [-4.073, 2.405, -13.985], [-1.949, 0.996, -13.914], [-5.932, 1.94, -12.766], [-6.18, -3.924, -12.762], [-1.363, -0.95, -12.722], [-7.183, -0.271, -12.722], [-5.019, -1.682, -12.71], [-2.288, 2.907, -12.627], [-3.763, 0.514, -12.593], [-3.088, -1.616, -11.608], [-1.743, 0.9, -11.541], [-7.686, -0.936, -10.427], [-6.125, 1.735, -10.404], [-6.118, -3.56, -10.406], [-4.664, -0.831, -10.325], [-1.443, -0.924, -10.263], [-3.128, 1.788, -10.078], [-7.676, 0.868, -9.794], [-1.544, 0.891, -9.776], [-3.075, -1.766, -9.762], [-6.151, -1.799, -9.757], [-4.625, 0.901, -9.746], [-3.029, 3.523, -9.751], [-1.551, 0.898, -7.892], [-7.692, 0.877, -7.885], [-4.625, 0.893, -7.876], [-3.062, 3.554, -7.876], [-3.077, -1.77, -7.86], [-6.155, -1.783, -7.861], [-4.608, -2.67, -7.257], [-0.006, 0.008, -7.258], [-3.08, 0.006, -7.25], [-4.613, 2.672, -7.253], [-6.157, -0.004, -7.244], [-7.687, -2.667, -7.242], [-6.155, -0.001, -5.35], [-4.613, 2.668, -5.354], [-4.612, -2.668, -5.353], [-3.078, 0.002, -5.353], [-1.537, 2.663, -5.349], [-0.002, 0.004, -5.358], [-7.693, 0.887, -4.723], [-3.077, -1.776, -4.724], [-6.152, -1.778, -4.723], [-4.617, 0.89, -4.724], [-3.076, 3.555, -4.725], [-1.54, 0.887, -4.721], [-7.692, 0.888, -2.831], [-3.077, -1.776, -2.831], [-6.153, -1.776, -2.831], [-4.615, 0.888, -2.831], [-3.077, 3.553, -2.831], [-1.538, 0.888, -2.831], [-6.153, -3.553, -2.204], [-4.615, -0.888, -2.204], [-7.692, -0.888, -2.204], [-6.153, 1.776, -2.204], [-1.538, -0.888, -2.204], [-3.077, 1.776, -2.204], [-6.153, -3.553, -0.317], [-4.615, -0.888, -0.317], [-7.692, -0.888, -0.317], [-6.153, 1.776, -0.317], [-1.538, -0.888, -0.317], [-3.077, 1.776, -0.317], [-6.153, 0.0, 0.307], [-4.615, 2.664, 0.307], [-4.615, -2.664, 0.307], [-3.077, 0.0, 0.307], [-1.538, 2.664, 0.307], [0.0, 0.0, 0.307], [-6.153, 0.0, 2.2], [-4.615, 2.664, 2.2], [-4.615, -2.664, 2.2], [-3.077, 0.0, 2.2], [-1.538, 2.664, 2.2], [0.0, 0.0, 2.2], [-6.153, -3.553, 2.831], [-4.615, -0.888, 2.831], [-7.692, -0.888, 2.831], [-6.153, 1.776, 2.831], [-1.538, -0.888, 2.831], [-3.077, 1.776, 2.831], [-6.151, -3.552, 4.721], [-4.613, -0.887, 4.724], [-7.689, -0.888, 4.723], [-6.152, 1.778, 4.722], [-1.539, -0.888, 4.721], [-3.077, 1.776, 4.721], [-7.69, 0.89, 5.348], [-3.075, -1.777, 5.354], [-6.148, -1.776, 5.35], [-4.615, 0.892, 5.35], [-3.077, 3.555, 5.344], [-1.535, 0.889, 5.344], [-3.077, 3.552, 7.23], [-1.542, 0.894, 7.231], [-7.681, 0.892, 7.237], [-4.614, 0.894, 7.245], [-6.146, -1.775, 7.243], [-3.071, -1.775, 7.251], [-7.693, -2.655, 7.844], [-3.074, 0.007, 7.854], [-6.154, 0.003, 7.864], [-9.222, 0.002, 7.856], [-4.602, 2.673, 7.88], [-4.606, -2.672, 7.884], [-0.02, 0.02, 9.729], [-7.683, -2.632, 9.731], [-3.11, 0.003, 9.751], [-6.149, -0.013, 9.773], [-4.638, 2.677, 9.792], [-4.624, -2.647, 9.801], [-1.551, 0.916, 10.319], [-6.166, -1.783, 10.374], [-4.63, 0.889, 10.382], [-3.076, -1.75, 10.398], [-3.057, 3.577, 10.456], [-7.699, 0.852, 10.469], [-8.361, -0.543, 11.863], [-4.795, 0.478, 12.068], [-7.22, 1.547, 12.072], [-3.433, 2.795, 12.07], [-6.216, -1.987, 12.105], [-2.828, -1.426, 12.109], [-1.481, 1.024, 12.171], [-0.974, -0.867, 13.536], [-5.372, 2.175, 13.532], [-6.627, -0.141, 13.53], [-5.812, -3.898, 13.575], [-1.791, 2.98, 13.572], [-4.506, -1.678, 13.578], [-3.213, 0.6, 13.592], [-8.416, -0.486, 14.907], [-3.618, 2.567, 14.894], [-7.113, 1.758, 14.901], [-2.743, -1.28, 14.928], [-4.93, 0.244, 14.935], [-1.424, 1.023, 14.984], [-6.217, -1.994, 14.979], [-1.852, 2.936, 16.244], [-5.795, -3.926, 16.263], [-6.681, -0.11, 16.28], [-3.184, 0.655, 16.26], [-4.043, 4.441, 16.242], [-4.472, -1.659, 16.294], [-5.369, 2.163, 16.266], [-8.443, -0.496, 17.651], [-6.254, -2.019, 17.65], [-7.12, 1.763, 17.662], [-3.598, 2.55, 17.64], [-1.413, 1.017, 17.634], [-4.923, 0.255, 17.648], [-2.717, -1.229, 17.646], [-1.85, 2.93, 19.016], [-5.815, -3.917, 18.999], [-6.684, -0.117, 19.008], [-3.167, 0.656, 19.01], [-4.039, 4.438, 19.004], [-4.481, -1.648, 18.98], [-5.359, 2.169, 18.988], [-8.454, -0.476, 20.369], [-6.222, -2.002, 20.355], [-7.114, 1.783, 20.328], [-3.628, 2.549, 20.352], [-1.397, 0.994, 20.341], [-4.922, 0.247, 20.344], [-2.736, -1.253, 20.318], [-1.847, 2.902, 21.686], [-5.782, -3.897, 21.736], [-6.656, -0.104, 21.725], [-3.187, 0.638, 21.727], [-4.106, 4.442, 21.749], [-4.442, -1.66, 21.748], [-5.377, 2.177, 21.773]]}}], "notes_on_the_results": {"notes": ["the search could add or remove atoms at the chemical potentials given, as if from a reservoir, and the interface energy includes what that gained; had the two crystals been their only source, with pure elements left over, the same cells would give 1.98 J/m², or less if those elements reacted in turn"]}, "run_times": ["structure search with the learned potential PET-MAD, 7 runs (107 to 211 atoms): 766 to 1,499 s each on 16 vCPUs (AMD EPYC).", "r²SCAN relaxation in our DFT code, 4 runs (140 to 211 atoms): 102 to 577 s each on 16 vCPUs (Intel Xeon).", "r²SCAN single point in our DFT code (140 atoms): 757 s on 16 vCPUs (Intel Xeon).", "r²SCAN single point in our DFT code, 3 runs (146 to 211 atoms): 155 to 353 s each on 16 vCPUs (Intel Xeon)."]}